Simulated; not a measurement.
{"material": "amorphous Hf₄₈Zr₂₉La₂₃ oxide", "family": "amorphous high-κ oxides", "design": {"base": "Hf", "second": "Zr", "second_percent": 29, "third": "La", "third_percent": 23, "fourth": null, "fourth_percent": 0, "nitrogen": 0}, "nominal_atomic_percent": {"Hf": 16.64, "La": 7.97, "O": 65.34, "Zr": 10.05}, "method": "One cell of this glass, which learned potentials quenched from the melt and DFT then relaxed. One cell's values scatter about the glass's. Springs kept the hot anions from pairing. So fast a quench leaves more disorder than a real glass has, and the composition may really crystallise or unmix. VASP then calculated the cells in r²SCAN+rVV10 at one k-point, without spin. A cell counts as relaxed if no force is over 0.15 eV/Å. A learned potential proposes how the ions follow a strain or a field, and directions in which it slides are pinned. That can leave one cell's modulus a fifth too high. The moduli are Voigt's averages, an upper bound. Neighbours are counted within 1.32 times the cation's usual distance to its three nearest anions, and their means are over the cations. The mean bond length averages each kind of bond's median. The formation energy is from the elements' crystals and molecules, whose runs had their own cutoff and k-meshes, with no correction. The electrons' responses are plain r²SCAN's. The spectrum is of independent electrons on a finer mesh, with the empty bands raised by HSE06's shift. Tauc's line is fitted where α is 30,000 to 200,000 per cm, and no gap is given where it ends well below the cells' lowest transitions. The index is at 633 nm, from ε∞ in a finite field, with that spectrum's dispersion.", "check_against_measurements": {"summary": "Against measurements on dense films and bulk glasses of oxides and oxynitrides, this method's mean error, and its root-mean-square error in a change, were: density 1% low and 5% (45 cases); Young's modulus 18% low and 21% (29 cases); index 1% high and 3% (34 cases); dielectric constant κ 3% low and 37% (76 cases); Tauc gap 13% low and 23% (31 cases, and 1 with no value). Over amorphous materials of all sorts, they were 1% high and 2% for 50 bond lengths, and 1% high and 13% for 53 coordination numbers. No formation energy or thermal conductivity was compared.", "properties": {"density": {"bar": "met", "least_change_taken_as_resolved": "12%"}, "Young's modulus": {"bar": "missed, with an error in a change of 21% (23% among films), against a bar of 11% and 64% for predicting no change", "least_change_taken_as_resolved": "26%"}, "refractive index": {"bar": "missed, with an error in a change of 4.1% among films, against a bar of 3.5% and 19% for predicting no change", "least_change_taken_as_resolved": "7%"}, "dielectric constant κ": {"bar": "missed, with an error in a change of 37% (45% among films), against a bar of 15% and 90% for predicting no change", "least_change_taken_as_resolved": "57%"}, "Tauc gap": {"bar": "missed, with an error in a change of 23%, against a bar of 9% and 39% for predicting no change", "least_change_taken_as_resolved": "26%"}, "mean bond length": {"bar": "missed, with an error in a change of 2.7% among films, against a bar of 2% and 22% for predicting no change", "least_change_taken_as_resolved": "4%"}, "mean coordination number": {"bar": "missed, with an error in a change of 13% (15% among films), against a bar of 10% and 69% for predicting no change", "least_change_taken_as_resolved": "17%"}}}, "atoms_in_the_cell": {"Hf": 16, "La": 8, "O": 64, "Zr": 10}, "density_g_per_cm3": 7.331, "youngs_modulus_gpa": 113.573, "mean_coordination": 6.353, "mean_bond_length_angstrom": 2.203, "formation_energy_ev_per_atom": -3.712, "bulk_modulus_gpa": 114.559, "shear_modulus_gpa": 42.544, "failures": [], "structure_from_the_learned_potential": {"cubic_cell_side_angstrom": 11.027, "positions_angstrom": {"Hf": [[5.892, 6.821, 3.445], [4.547, 9.358, 1.862], [8.081, 1.141, 7.989], [2.586, 7.462, 4.803], [2.632, 2.832, 10.737], [2.711, 9.843, 10.425], [0.133, 8.159, 9.866], [8.325, 9.9, 1.708], [4.896, 1.911, 6.316], [0.274, 3.798, 4.704], [9.738, 5.637, 7.856], [7.786, 6.126, 0.29], [7.235, 9.069, 9.72], [7.193, 4.039, 2.761], [6.942, 7.14, 6.462], [0.692, 0.74, 0.868]], "La": [[10.978, 4.883, 0.795], [10.282, 0.354, 4.534], [3.794, 6.339, 0.255], [5.346, 0.728, 10.128], [4.049, 7.896, 8.093], [9.474, 6.819, 4.086], [5.789, 4.044, 8.8], [8.579, 2.01, 0.217]], "O": [[1.071, 1.935, 4.235], [4.677, 1.652, 8.174], [3.155, 5.964, 3.651], [5.248, 7.454, 1.669], [0.746, 1.323, 7.131], [2.137, 2.077, 1.652], [7.681, 5.281, 7.224], [7.548, 6.216, 2.315], [8.98, 7.546, 6.529], [9.83, 0.383, 1.366], [9.255, 5.773, 9.909], [4.534, 2.952, 10.631], [2.19, 4.677, 0.351], [4.339, 3.892, 6.712], [3.339, 0.544, 5.826], [0.417, 4.585, 8.272], [2.723, 8.462, 1.401], [7.913, 8.167, 0.445], [7.999, 5.003, 4.386], [1.26, 10.733, 2.671], [8.262, 0.197, 3.395], [6.69, 2.202, 1.828], [6.982, 2.72, 4.337], [3.773, 10.894, 0.78], [5.986, 0.405, 5.393], [4.905, 9.015, 10.465], [9.687, 2.581, 4.935], [9.226, 8.952, 9.237], [5.395, 4.819, 3.029], [6.873, 2.484, 6.905], [9.807, 8.875, 2.677], [10.954, 7.223, 8.12], [0.888, 7.708, 3.862], [6.629, 7.565, 8.498], [4.114, 2.576, 4.228], [3.768, 5.567, 8.89], [6.09, 5.515, 10.671], [5.59, 8.694, 6.462], [6.874, 10.653, 8.519], [1.922, 0.813, 10.266], [2.047, 4.164, 5.582], [0.63, 9.714, 8.523], [10.187, 5.085, 5.869], [6.418, 9.96, 2.371], [0.089, 7.266, 0.707], [10.921, 4.861, 3.115], [8.524, 4.257, 1.12], [5.435, 6.074, 5.406], [2.202, 3.024, 8.795], [9.345, 3.157, 7.681], [9.006, 10.864, 6.654], [0.704, 9.783, 0.195], [3.323, 10.183, 8.546], [2.719, 6.484, 6.523], [4.298, 8.395, 3.884], [0.364, 9.775, 5.911], [2.932, 9.06, 6.106], [2.207, 7.891, 9.847], [0.103, 2.616, 10.906], [7.299, 7.769, 4.511], [7.512, 10.753, 0.044], [4.333, 10.953, 3.35], [7.12, 2.221, 9.54], [9.648, 1.105, 9.241]], "Zr": [[1.846, 10.67, 7.131], [4.05, 4.576, 4.738], [9.99, 9.205, 7.282], [0.064, 2.445, 8.601], [4.606, 9.934, 5.266], [6.434, 0.923, 3.4], [0.767, 8.703, 2.078], [2.422, 4.7, 7.608], [2.726, 1.287, 3.397], [8.224, 3.648, 5.857]]}}, "structure_relaxed_by_dft": {"cubic_cell_side_angstrom": 11.017, "positions_angstrom": {"Hf": [[5.907, 6.884, 3.431], [4.576, 9.365, 1.653], [8.131, 1.133, 7.961], [2.593, 7.458, 4.82], [2.655, 2.764, 10.777], [2.415, 9.829, 10.318], [10.998, 7.985, 9.933], [8.308, 9.918, 1.744], [4.89, 1.932, 6.219], [0.248, 3.75, 4.765], [9.767, 5.699, 7.816], [7.872, 6.158, 0.305], [7.224, 9.061, 9.751], [7.185, 4.087, 2.771], [6.964, 7.155, 6.45], [0.608, 0.742, 0.899]], "La": [[0.007, 4.83, 0.903], [10.23, 0.318, 4.505], [3.794, 6.277, 0.244], [5.282, 0.63, 9.943], [4.069, 7.89, 8.077], [9.494, 6.824, 4.093], [5.784, 4.02, 8.788], [8.519, 2.024, 0.207]], "O": [[1.003, 1.92, 4.221], [4.538, 1.606, 8.046], [3.061, 5.922, 3.664], [5.205, 7.424, 1.638], [0.797, 1.342, 7.154], [2.129, 2.004, 1.655], [7.695, 5.282, 7.271], [7.563, 6.246, 2.313], [9.009, 7.539, 6.539], [9.765, 0.474, 1.486], [9.482, 6.051, 9.948], [4.55, 2.892, 10.596], [2.247, 4.604, 0.419], [4.369, 3.913, 6.686], [3.302, 0.534, 5.68], [0.393, 4.567, 8.258], [2.707, 8.518, 1.33], [8.02, 8.187, 0.477], [7.958, 5.037, 4.418], [1.237, 10.712, 2.674], [8.183, 0.228, 3.417], [6.711, 2.274, 1.831], [6.866, 2.776, 4.35], [3.676, 10.844, 0.538], [5.954, 0.404, 5.323], [5.23, 9.028, 10.528], [9.611, 2.569, 4.928], [9.274, 8.932, 9.232], [5.392, 4.881, 3.019], [6.843, 2.44, 6.89], [9.813, 8.943, 2.754], [0.001, 7.247, 8.051], [0.883, 7.716, 3.909], [6.629, 7.584, 8.464], [4.082, 2.595, 4.19], [3.795, 5.57, 8.886], [6.201, 5.52, 10.629], [5.602, 8.701, 6.419], [6.927, 10.609, 8.495], [1.706, 0.833, 10.191], [2.031, 4.118, 5.632], [0.734, 9.685, 8.581], [10.159, 5.07, 5.889], [6.398, 9.892, 2.41], [0.109, 7.195, 0.839], [10.887, 4.834, 3.189], [8.571, 4.306, 1.105], [5.432, 6.124, 5.38], [2.193, 3.051, 8.858], [9.331, 3.048, 7.663], [9.056, 10.831, 6.651], [0.501, 9.737, 0.222], [3.373, 10.155, 8.587], [2.749, 6.456, 6.522], [4.271, 8.356, 3.846], [0.438, 9.808, 5.933], [2.98, 9.052, 6.119], [2.149, 7.826, 9.865], [0.031, 2.63, 10.966], [7.327, 7.81, 4.505], [7.515, 10.766, 0.077], [4.307, 10.945, 3.205], [7.101, 2.184, 9.479], [9.66, 1.056, 9.267]], "Zr": [[1.901, 10.684, 7.122], [4.058, 4.605, 4.724], [10.078, 9.199, 7.32], [0.086, 2.41, 8.652], [4.622, 9.898, 5.18], [6.374, 0.955, 3.353], [0.779, 8.698, 2.121], [2.414, 4.682, 7.612], [2.695, 1.25, 3.447], [8.184, 3.643, 5.874]]}}, "run_times": ["melt and quench on the learned potential PET-MAD-S 1.6 (with VASP's single points, to correct its pressure), 6 runs (98 to 101 atoms): 4,096 to 18,028 s each on 4 vCPUs (AMD EPYC, Intel Xeon).", "r²SCAN+rVV10 relaxation in VASP, 6 runs (98 to 101 atoms): 769 to 5,463 s each on 16 vCPUs (AMD EPYC, Intel Xeon).", "r²SCAN response to a field in VASP, 4 runs (98 to 101 atoms): 1,877 to 3,879 s each on 16 vCPUs (AMD EPYC, Intel Xeon).", "r²SCAN+rVV10 force constants in VASP, 4 runs (98 to 101 atoms): 734 to 1,365 s each on 16 vCPUs (AMD EPYC, Intel Xeon).", "r²SCAN+rVV10 elastic constants in VASP, 6 runs (98 to 101 atoms): 1,213 to 2,364 s each on 16 vCPUs (AMD EPYC, Intel Xeon).", "HSE06 levels in VASP, 4 runs (98 to 101 atoms): 311 to 675 s each on 16 vCPUs (AMD EPYC, Intel Xeon).", "r²SCAN optical spectrum in VASP, 4 runs (98 to 101 atoms): 1,131 to 2,280 s each on 16 vCPUs (AMD EPYC, Intel Xeon)."]}